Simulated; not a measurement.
{"material": "amorphous Hf oxynitride with 43% N", "nominal_atomic_percent": {"Hf": 37.79, "N": 26.75, "O": 35.46}, "how_its_cells_were_made": "The learned potential PET-MAD-S 1.6 cooled 6 melts of about 100 atoms (starting temperature 4400 to 4500 K) at 96 to 99 K/ps, with its pressure corrected to DFT's, to 45% of their starting temperature, and then to 300 K in a few ps. VASP, in r²SCAN+rVV10 without spin, then relaxed each glass's atoms and volume at 0 K. Springs kept the hot anions from pairing. So fast a quench leaves more disorder than a real glass has, and the composition may really crystallise or unmix.", "cell": "Number 6 of 6. One cell's values scatter about the glass's.", "atoms_in_the_cell": {"Hf": 39, "N": 28, "O": 36}, "structure": {"method": "A learned potential's quench, last relaxed in r²SCAN+rVV10 by our DFT code.", "cubic_cell_side_angstrom": 10.862, "positions_angstrom": {"Hf": [[5.92, 6.41, 3.12], [1.44, 7.95, 3.59], [3.52, 1.79, 6.34], [9.08, 5.5, 10.69], [7.19, 6.7, 7.53], [3.61, 8.42, 1.11], [0.06, 3.43, 4.82], [4.53, 2.88, 1.17], [1.87, 9.75, 6.2], [10.22, 0.26, 2.61], [6.71, 8.28, 10.36], [4.22, 7.44, 6.2], [10.82, 2.77, 0.55], [6.79, 0.48, 8.17], [4.12, 2.78, 9.09], [4.3, 9.72, 3.95], [0.5, 1.37, 8.04], [3.37, 7.76, 9.01], [3.05, 4.41, 3.52], [2.45, 4.68, 6.51], [6.4, 1.66, 3.76], [0.2, 5.44, 2.44], [9.03, 3.79, 7.88], [8.87, 10.53, 10.66], [9.96, 6.69, 5.32], [0.54, 6.68, 7.99], [9.33, 9.4, 7.59], [5.88, 4.37, 5.83], [7.39, 9.32, 4.91], [9.31, 0.93, 5.4], [7.61, 2.6, 10.62], [5.78, 10.83, 1.19], [8.7, 8.08, 2.08], [2.07, 1.18, 3.56], [0.6, 8.21, 10.77], [2.5, 5.55, 0.3], [8.38, 3.97, 2.88], [5.86, 5.36, 0.18], [2.44, 0.36, 0.25]], "N": [[7.85, 10.7, 6.49], [6.26, 1.99, 1.75], [2.2, 3.04, 4.99], [2.9, 8.37, 4.9], [1.76, 7.33, 1.61], [7.49, 9.47, 1.03], [10.4, 3.51, 2.59], [9.25, 1.38, 0.9], [0.13, 1.42, 4.21], [8.99, 10.15, 3.86], [6.15, 10.55, 3.43], [9.43, 3.44, 9.89], [4.66, 4.95, 1.93], [4.13, 1.32, 10.7], [2.32, 9.29, 10.42], [7.65, 4.34, 0.89], [1.35, 5.61, 4.18], [4.21, 6.77, 10.67], [1.56, 6.7, 9.73], [7.4, 4.73, 7.1], [5.68, 3.55, 10.12], [3.63, 10.36, 1.98], [8.26, 2.28, 4.2], [7.73, 9.34, 8.96], [10.16, 2.51, 6.68], [2.72, 6.43, 7.44], [8.55, 7.81, 6.37], [3.16, 0.24, 5.02]], "O": [[1.18, 1.23, 1.65], [6.02, 6.48, 5.79], [4.37, 3.85, 7.18], [3.24, 9.03, 7.43], [1.08, 9.94, 3.41], [10.78, 10.6, 6.61], [9.12, 5.96, 2.02], [7.5, 7.62, 3.7], [4.54, 7.85, 2.88], [7.65, 2.23, 8.38], [5.23, 2.45, 5.21], [10.3, 7.54, 3.53], [9.42, 7.53, 0.14], [9.4, 4.94, 4.52], [9.59, 5.8, 8.57], [5.32, 7.5, 8.11], [9.84, 0.22, 8.94], [6.63, 4.63, 3.89], [0.3, 5.11, 6.59], [3.03, 3.82, 10.39], [6.76, 6.95, 1.35], [1.09, 1.61, 10.01], [7.2, 6.33, 9.68], [6.94, 0.63, 10.28], [3.55, 2.45, 2.85], [1.94, 4.36, 1.87], [10.29, 9.63, 1.11], [2.2, 2.97, 7.75], [5.06, 9.32, 10.7], [0.19, 5.01, 0.36], [0.5, 7.93, 6.2], [10.73, 8.47, 8.78], [4.93, 1.2, 7.81], [5.45, 9.01, 5.54], [2.2, 0.53, 7.43], [3.99, 5.4, 5.08]]}}, "density": {"method": "The volume that VASP's r²SCAN+rVV10 gave after the learned potential's quench.", "known_error": "It was 4% from the measured density (root mean square) in 45 oxide glasses and dense films.", "g_per_cm3": 10.3}, "thermal_conductivity": {"method": "Calculated by the harmonic theory of Allen and Feldman, in r²SCAN+rVV10 without spin, by our plane-wave PAW DFT code. That relaxed the cell's atoms again at its volume, to 0.003 eV/Å, and found its force constants by perturbation theory, at 500 eV and Γ. They were interpolated to 4×4×4 wavevectors, with the long-ranged forces of the Born charges. A mode's diffusivity sums its couplings to the others by the heat flux, and we gave that sum's delta function a Gaussian's standard deviation of 1.1 meV, which is four spacings of the lower half of the modes. The modes have Bose–Einstein statistics, and the structure is frozen at every temperature. Anharmonicity, the long free paths of sound waves, any electrons' heat and a film's interfaces are left out.", "known_error": "It usually reads low, and it failed its check on films. For about 55 bulk oxide glasses at room temperature, it gave a median 0.8 of the measured value, and 0.65 to 1.1 for eight in ten. About a quarter of those were measured as diffusivities, which we multiplied by our own heat capacities. For 19 oxide and nitride films the median was 0.8 too, but that range was 0.5 to 1.6, and it predicted the changes between one laboratory's films no better than assuming none. In–Zn and In–Ga–Zn oxides read 0.45 to 0.75, and no oxide of Hf or Zr could be checked. Other temperatures are nearly unchecked, and the cold values can be much lower still, as Si₃N₄'s was at 100 K.", "at_300_k_w_per_m_k": 0.865, "along_x_y_and_z_at_300_k_w_per_m_k": [0.821, 0.876, 0.897], "by_temperature_w_per_m_k": {"100 K": 0.433, "150 K": 0.59, "200 K": 0.711, "250 K": 0.8, "300 K": 0.865, "400 K": 0.945, "500 K": 0.99, "600 K": 1.02}}, "dielectric_response": {"method": "Perturbation theory in r²SCAN+rVV10 by our DFT code, on a shifted 2×2×2 mesh, with the ions' part from the harmonic modes at Γ. One soft mode can dominate that part in a cell.", "known_error": "These weren't themselves checked against measurements. In 356 oxide cells both constants were a median 2% above those of a method in VASP, whose static constant erred by about 25% against measured oxides. That one was 1.6 to 1.8 times too high for five of nine films with much La or Zr, and only 0.4 to 0.6 of the four highest measured constants, those of Nb₂O₅, SrTa₂O₆, LaLuO₃ and a bismuth borate.", "electronic_dielectric_constant": 6.04, "static_dielectric_constant": 35.2, "mean_born_charges_e": {"Hf": 4.98, "N": -3.38, "O": -2.76}}, "run_times": ["r²SCAN+rVV10 relaxation, perturbation theory with a field and Allen–Feldman sums in our DFT code (103 atoms): 1,051 s on 16 vCPUs (AMD EPYC)."]}